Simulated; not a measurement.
{"formula": "SrAu5Si2", "space_group": "Immm", "property": "Bader charges", "method": {"name": "r²SCAN, with Bader's analysis of the density", "program": "our DFT code", "known_error": "In our tests on over 100 crystals, our DFT code's and VASP's mean charges of an element differed by 0.01 e in the median, and by about 0.3 e at most, in perchlorates, where our DFT code's match a calculation with all the electrons."}, "notes": ["Sites are numbered by element in the order of the structure's list, and are given only where an element's atoms differ by 0.05 e or more.", "A Bader charge is not an oxidation state: in a salt it's usually smaller, and in an alloy it also counts how the atoms share the space.", "Our own script averages the atoms' charges, and gives any maximum of the density on a bond between two like atoms of a non-metal or metalloid to those atoms.", "Electrons between the atoms, as in an electride, count as an atom's unless the density has a maximum there.", "The values leave out spin–orbit coupling."], "values": {"mean_charges_e": {"Sr": 1.49, "Au": -0.62, "Si": 0.81}, "charges_of_unlike_sites_e": {"Au1": -0.54, "Au2": -0.64}, "mean_basin_volumes_Å3": {"Sr": 18.5, "Au": 22.5, "Si": 13.2}}, "structure": {"cell": {"a": 4.391, "b": 7.12, "c": 10.059}, "sites": [["Sr", "2a", 0, 0, 0], ["Au", "2d", 0.5, 0, 0.5], ["Au", "8l", 0, 0.2003, 0.3529], ["Si", "4j", 0.5, 0, 0.2562]], "relaxed_in": "r²SCAN", "starting_structure": "a calculated one from the Open Quantum Materials Database"}, "ground_state": {"method": "r²SCAN", "program": "our DFT code", "energy_above_hull_meV_per_atom": 23, "magnetic_order": "none"}, "run_times": {"this_property": ["Our DFT code, r²SCAN single point with Bader charges (8 atoms, 576 k-points): 41 s on 4 vCPUs (AMD EPYC)."]}}